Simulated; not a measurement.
{"step": "Ge• + H₂O → Ge–OH + H", "site": "a dangling bond on Ge, backed by three Si", "place": "0.5 Å into the Si₀.₇₅Ge₀.₂₅ from interface 2, relaxed Si₀.₇₅Ge₀.₂₅(001) under SiO₂", "stack": "SiO₂ on relaxed Si₀.₇₅Ge₀.₂₅(001)", "series": ["a molecule that passivates one dangling bond and frees an H atom (at H109, a dangling bond on Ge, backed by three Si) in a stack of SiO₂ on relaxed Si₀.₇₅Ge₀.₂₅(001), by the molecule", "the step X• + H₂O → X–OH + H (X is the site's own atom), at the dangling bonds in a stack of SiO₂ on relaxed Si₀.₇₅Ge₀.₂₅(001)", "X• + H₂O → X–OH + H (X is the site's own atom), at the dangling bond that H109 leaves in a stack of SiO₂ on relaxed Si₀.₇₅Ge₀.₂₅(001), and in stacks of the same bonding, by the channel's share of Ge"], "model": "The clean cell has 212 atoms and is 11.0 × 11.0 Å in the plane. It repeats 18 Å of Si₀.₇₅Ge₀.₂₅ and 12 Å of amorphous SiO₂, with no vacuum. In the plane the Si₀.₇₅Ge₀.₂₅ has r²SCAN's lattice constant (a = 5.495 Å). The alloy is ordered, but its atoms that bond to the film's anions are all Si, and those that bear H are Ge. Its band edges are those of a 16-atom cell of another order, which in r²SCAN lay within 0.06 eV (about 10% of the gap) of the mean of six random 64-atom ones. The film is one small, fully bonded network of about 2.3 g/cm³, which stands in for the glass. The channel's atoms with one, two and three bonds to O number 5, 2 and 1 at interface 1, and 4, 3 and 2 at interface 2. The cell has the bonds of a model of SiO₂ on relaxed Si₀.₅Ge₀.₅(001). That is one of 48 networks that were annealed by switching bonds under a model of springs, with four H atoms on chosen sorts of site. The learned potential PET-MAD relaxed the lowest, and r²SCAN chose among eight for a low energy, a clean gap, a small field in the channel and a usual density. The cell was aged until 47 anneals and pushes with PET-MAD proposed nothing that r²SCAN put 0.01 eV lower. r²SCAN then relaxed its atoms and its period. A real interface has many local structures, and this is only one. The alloy's order has two planes of pure Si and two of half Ge in turn, which a trend with depth will follow.", "method": "Plane-wave PAW DFT in our DFT code, with waves that fade out about a cutoff of 510 eV and end at 561, the one k-point (¼, ¼, ¼) and 0.01 eV of Gaussian smearing. A model of springs sketched routes for this step, with its possible partners and the sides from which they meet. A learned potential followed those, and proposed 4 routes. The meta-GGA r²SCAN took a single point at each one's top, and relaxed the ends of each, with all atoms free in a fixed lattice. It ran a climbing-image nudged elastic band of five inner images on 2 of them, and the one with about the lowest top is given, with a preference for the named bonds and for low ends. The screened hybrid HSE06 then relaxed that route's ends and band again. The values in the double range-separated hybrid HISS and the long-range corrected hybrid LC-ωPBE are single points on HSE06's structures. The values in r²SCAN+rVV10 and the GGA RPBE are single points on r²SCAN's structures. The periodic images of each stage's fitted dipole are removed by this study's own model of layered dielectrics. Every functional's start, top and end were solved with a search for lower electronic states. This is one step at one site of one model, and another mechanism can be lower. The energies have no vibrations, tunnelling or temperature.", "known_errors": "Against 10 measured activation energies of H₂'s reaction with dangling bonds and of the H's loss, with zero-point terms, HSE06 was 0.35 eV off on average (16% of their size). That missed our marks, but beat predicting no change between like cases. The others' mean misses were: HISS 0.36 eV (17%), r²SCAN 0.39 eV (18%). At the Si and Ge of a channel, its barriers counted from H₂ in the gas were on average 0.33 eV too low (21%), and its energies to free an H atom 0.48 eV too high (18%). Some of the measured barriers count from H₂ dissolved in the oxide, which could move that first error by 0.1 eV (6%) either way. Those are all in Si, SiGe, SiC or SiO₂, and no other material's, passivant's or step's energy was checked. In 162 cases drawn at random, a wider search from another seed found a top over 0.1 eV lower in r²SCAN for 11, by up to 1.05 eV (65% of its barrier). In 124 cases, VASP's r²SCAN barrier on the same structures differed by 0.01 eV on average (0.9%). A site alone was relaxed once from the clean stack's structure, with no search for lower forms. ", "notes": ["In HSE06 and r²SCAN the H that is given off ends bonded to Si15, and not as a free atom.", "In HSE06 the program warned that an end may lie above its minimum, which would make the barrier from it too low.", "In HSE06 the path dips at least 0.15 eV under its start on that side of the top, so the barrier from that dip is higher.", "In r²SCAN another route's start, with the reactants placed otherwise, lies 0.15 eV under this one's, so the barrier from there is that much higher."], "conventions": "The reaction energy is the end's less the start's. Each is this route's own local minimum, with the reactants or the products side by side, and their lowest form can lie well under it. Atoms keep their numbers in the clean stack, but for added ones and the site's own H, which follow those, and z runs across the layers. Each near atom is given in one periodic image, so a bond may cross the cell's edge. An IAO charge is an atom's charge in our DFT code's intrinsic atomic orbitals.", "bonds_in_HSE06": {"broken": ["Si15–Si20", "O213–H215"], "formed": ["Ge3–O213", "Si15–H215"]}, "barrier_eV": {"HSE06": 1.02, "HISS": 1.11, "LC-ωPBE": 1.01, "r²SCAN": 0.94, "r²SCAN+rVV10": 0.94, "RPBE": 0.95}, "reverse_barrier_eV": {"HSE06": 0.69, "HISS": 0.87, "LC-ωPBE": 0.91, "r²SCAN": 0.68, "r²SCAN+rVV10": 0.67, "RPBE": 0.58}, "reaction_energy_eV": {"HSE06": 0.33, "HISS": 0.24, "LC-ωPBE": 0.1, "r²SCAN": 0.26, "r²SCAN+rVV10": 0.28, "RPBE": 0.38}, "eV over the neutral dangling bond alone and H₂O in the gas": {"start": {"HSE06": 0.16, "HISS": 0.16, "LC-ωPBE": 0.22, "r²SCAN": -0.05, "r²SCAN+rVV10": -0.25, "RPBE": 0.5}, "top": {"HSE06": 1.18, "HISS": 1.27, "LC-ωPBE": 1.24, "r²SCAN": 0.89, "r²SCAN+rVV10": 0.69, "RPBE": 1.46}, "end": {"HSE06": 0.48, "HISS": 0.4, "LC-ωPBE": 0.33, "r²SCAN": 0.22, "r²SCAN+rVV10": 0.02, "RPBE": 0.88}}, "agreement_of_the_functionals": {"spread_of_the_barrier": "0.17 eV, or 17% of HSE06's barrier", "all_give_the_reaction_energy_one_sign": true}, "paths": {"HSE06": {"distance_along_it_angstrom": [0.0, 1.57, 3.64, 5.31, 7.26, 9.04, 10.19], "uncorrected_energy_eV": [0.0, -0.15, -0.02, 0.01, 0.26, 1.02, 0.32], "lengths_angstrom": {"Ge3–O213": [2.35, 2.42, 2.52, 2.33, 1.96, 1.84, 1.78], "Si15–Si20": [2.44, 2.44, 2.44, 2.44, 2.42, 2.56, 2.99], "Si15–H215": [2.86, 2.79, 3.93, 2.84, 2.66, 1.76, 1.51], "O213–H215": [0.97, 0.97, 0.97, 0.97, 1.0, 1.36, 2.56]}}, "r²SCAN": {"distance_along_it_angstrom": [0.0, 1.11, 2.18, 3.34, 4.3, 5.43, 5.55], "uncorrected_energy_eV": [0.0, 0.15, 0.28, 0.47, 0.94, 0.26, 0.26], "lengths_angstrom": {"Ge3–O213": [2.38, 2.19, 1.97, 1.97, 1.86, 1.79, 1.79], "Si15–Si20": [2.45, 2.44, 2.42, 2.44, 2.56, 2.98, 2.97], "Si15–H215": [2.85, 2.76, 2.67, 2.46, 1.77, 1.51, 1.51], "O213–H215": [0.97, 0.98, 1.0, 0.98, 1.34, 2.52, 2.56]}}}, "hydrogen's_vibrations_in_r²SCAN": {"moving_atoms_with_all_others_held": ["H215"], "harmonic_modes_per_cm": {"start": [581, 1239, 3433], "top": ["1015i", 889, 1126], "end": [580, 787, 1978]}, "zero_point_energy_to_add_eV": {"barrier": {"H": -0.201, "D": -0.142}, "reverse_barrier": {"H": -0.082, "D": -0.058}, "reaction_energy": {"H": -0.118, "D": -0.084}}}, "rates": {"about": "Estimates as (kT/h) exp(−barrier/kT), with any zero-point term above, and with no entropy or tunnelling. They are for atoms that already lie as at that end, so the supply of a reactant isn't in them. A barrier under 0.15 eV has none, nor has a path with no top between its ends, or an end that is held or that lies over a dip. The isotope ratio is from the harmonic partition functions of the modes above. An error of 0.1 eV is a factor of 18 at 125 °C, and of 6 at 400 °C.", "forward at 125 °C": {"log10_per_second": {"r²SCAN": 3.6, "r²SCAN+rVV10": 3.6, "RPBE": 3.4}, "spread_in_decades": 0.2, "rate_over_that_with_D_for_every_moving_H": 5.8}, "forward at 400 °C": {"log10_per_second": {"r²SCAN": 7.6, "r²SCAN+rVV10": 7.6, "RPBE": 7.5}, "spread_in_decades": 0.1, "rate_over_that_with_D_for_every_moving_H": 2.9}, "reverse at 125 °C": {"log10_per_second": {"HSE06": 5.2, "HISS": 2.9, "LC-ωPBE": 2.4, "r²SCAN": 5.3, "r²SCAN+rVV10": 5.5, "RPBE": 6.6}, "spread_in_decades": 4.2, "rate_over_that_with_D_for_every_moving_H": 2.2}, "reverse at 400 °C": {"log10_per_second": {"HSE06": 8.6, "HISS": 7.2, "LC-ωPBE": 6.9, "r²SCAN": 8.7, "r²SCAN+rVV10": 8.7, "RPBE": 9.4}, "spread_in_decades": 2.5, "rate_over_that_with_D_for_every_moving_H": 1.7}}, "electrons_in_HSE06": {"gap of Si₀.₇₅Ge₀.₂₅, eV": 1.01, "start": {"iao_charges": {"O213": -0.7, "H214": 0.39, "H215": 0.38, "Ge3": -0.03}, "hirshfeld_spins": {"Ge3": 0.44, "Si11": 0.11, "O213": 0.09}, "localised orbitals over the valence edge of Si₀.₇₅Ge₀.₂₅": [{"eV": 0.01, "spin": "up", "filling": 1.0, "largest_shares": {"Ge3": 0.36, "Si11": 0.11, "O213": 0.07, "Si24": 0.06}}]}, "top": {"iao_charges": {"O213": -0.68, "H214": 0.39, "H215": 0.13, "Ge3": 0.32}, "hirshfeld_spins": {"Si15": 0.18, "Si20": 0.18, "H215": 0.12, "O213": 0.11}, "localised orbitals over the valence edge of Si₀.₇₅Ge₀.₂₅": [{"eV": -0.03, "spin": "up", "filling": 1.0, "largest_shares": {"Si20": 0.17, "H215": 0.13, "Si15": 0.1, "Ge31": 0.09}}, {"eV": 1.09, "spin": "down", "filling": 0.0, "largest_shares": {"Si20": 0.14, "H215": 0.13, "Si15": 0.1, "Ge31": 0.08}}]}, "end": {"iao_charges": {"O213": -0.79, "H214": 0.37, "H215": -0.13, "Ge3": 0.39}, "hirshfeld_spins": {"Si20": 0.39, "Si15": 0.11, "Ge31": 0.07}, "localised orbitals over the valence edge of Si₀.₇₅Ge₀.₂₅": [{"eV": 0.87, "spin": "down", "filling": 0.0, "largest_shares": {"Si20": 0.29, "H215": 0.09, "Si15": 0.07, "Ge31": 0.06}}]}}, "ends_in_HSE06": {"start": [{"atom": "O213", "bonds_angstrom": {"H214": 0.966, "H215": 0.971}, "bond_angles_degrees": [106.2]}, {"atom": "H214", "bonds_angstrom": {"O213": 0.966}}, {"atom": "H215", "bonds_angstrom": {"O213": 0.971}}, {"atom": "Ge3", "bonds_angstrom": {"Si108": 2.342, "Si12": 2.391, "Si11": 2.432}, "bond_angles_degrees": [97.3, 110.0, 110.2]}], "end": [{"atom": "O213", "bonds_angstrom": {"H214": 0.963, "Ge3": 1.779}, "bond_angles_degrees": [113.6]}, {"atom": "H214", "bonds_angstrom": {"O213": 0.963}}, {"atom": "H215", "bonds_angstrom": {"Si15": 1.507}}, {"atom": "Ge3", "bonds_angstrom": {"O213": 1.779, "Si108": 2.317, "Si12": 2.404, "Si11": 2.445}, "bond_angles_degrees": [98.4, 105.3, 108.5, 114.0, 114.2, 116.6]}]}, "near_atoms_in_HSE06_angstrom": {"start": {"H215": [0.16, -0.16, -1.78], "O213": [-0.54, -0.68, -2.19], "Si15": [1.8, -0.01, 0.56], "H214": [-0.91, -0.12, -2.89], "O111": [1.31, 0.86, -0.78], "Si20": [0.22, -1.14, 2.05], "Ge3": [-2.25, -0.89, -0.59], "O110": [-0.46, 2.69, -0.77], "Si12": [-1.12, -2.54, 0.71], "Si4": [1.02, 2.35, -1.39], "Si7": [2.6, -1.99, -0.43], "Si10": [-1.25, 3.14, 0.63], "Si19": [-2.46, 1.58, 2.06], "Si28": [-1.12, 0.22, 3.46], "Si23": [2.96, 1.44, 2.1], "Si11": [-3.91, 0.25, 0.78], "O191": [0.99, 2.2, -3.04], "O168": [0.4, -3.94, -2.06], "O177": [-1.13, 1.34, -4.19], "O194": [0.9, -2.31, -4.05], "O200": [-3.41, 1.13, -2.96], "Si108": [-3.75, -1.91, -2.07], "Si118": [0.46, 1.6, -4.46], "O210": [1.19, 0.19, -4.82], "Si122": [-2.61, 1.98, -4.08], "O163": [-4.38, -2.98, -1.04], "Si125": [1.12, -1.35, -5.33], "O211": [-3.38, -2.75, -3.41], "O172": [-4.94, -0.9, -2.53]}, "top, those over 0.1 Å from the start": {"H215": [0.0, 0.0, 0.0], "O213": [-0.93, -0.01, -0.99], "Si15": [1.72, 0.1, 0.38], "H214": [-1.09, 0.94, -1.14], "O111": [1.85, 1.05, -1.0], "Ge3": [-2.36, -1.07, -0.49], "O110": [-0.3, 2.58, -0.76], "Si12": [-1.09, -2.62, 0.81], "Si4": [1.19, 2.44, -1.5], "Si10": [-1.14, 3.14, 0.6], "O191": [1.04, 2.34, -3.14], "O194": [0.81, -2.25, -3.97]}, "end, those over 0.1 Å from the start": {"H215": [0.37, 0.36, 0.74], "O213": [-0.96, -0.05, -1.42], "Si15": [1.81, 0.22, 0.31], "H214": [-0.93, 0.88, -1.14], "O111": [1.92, 1.07, -1.1], "Si20": [0.18, -1.34, 2.27], "Ge3": [-2.25, -0.99, -0.63], "O110": [-0.25, 2.56, -0.73], "Si4": [1.2, 2.46, -1.55], "Si7": [2.54, -1.91, -0.41], "Si10": [-1.12, 3.13, 0.59], "O191": [1.0, 2.38, -3.17], "O177": [-1.14, 1.45, -4.28], "O194": [0.79, -2.24, -3.97]}}, "other_routes_in_r²SCAN": ["Its top lies 0.05 eV over the given one's."], "run_times": ["r²SCAN relaxation in our DFT code (212 atoms): 55 s on 16 vCPUs (AMD EPYC).", "r²SCAN single point with a search for lower states in our DFT code, 5 runs (211 to 214 atoms): 92 to 794 s each on 16 vCPUs (AMD EPYC, Intel Xeon, Intel Xeon 6975P-C).", "sketches of the reaction's routes from a model of springs: 4 s on 2 vCPUs (Intel Xeon).", "searches for saddles and their ends with a learned potential, and not DFT (214 atoms): 182 s on one shared H100.", "r²SCAN single point in our DFT code, 4 runs (214 atoms): 54 to 282 s each on 16 vCPUs (AMD EPYC, Intel Xeon).", "r²SCAN relaxation of a reaction's end in our DFT code, 9 runs (211 to 214 atoms): 137 to 620 s each on 16 vCPUs (AMD EPYC, Intel Xeon).", "r²SCAN elastic band in our DFT code, 2 runs (214 atoms): 1,758 to 4,508 s each on 16 vCPUs (AMD EPYC).", "HSE06 relaxation in our DFT code (212 atoms): 258 s on 16 vCPUs (AMD EPYC).", "HSE06 single point with a search for lower states in our DFT code (212 atoms): 30 s on one H200.", "HSE06 relaxation of a reaction's end in our DFT code, 2 runs (214 atoms): 464 to 861 s each on 16 vCPUs (AMD EPYC, Intel Xeon).", "HSE06 elastic band in our DFT code (214 atoms): 8,706 s on 32 vCPUs (AMD EPYC).", "HSE06 single point with a search for lower states in our DFT code, 3 runs (214 atoms): 33 to 49 s each on one H100.", "HSE06 relaxation of a reaction's end in our DFT code (211 atoms): 19 s on one H100.", "HSE06 single point with a search for lower states in our DFT code (211 atoms): 1,503 s on 32 vCPUs (AMD EPYC 9755).", "HISS single point with a search for lower states in our DFT code, 3 runs (214 atoms): 57 to 61 s each on one H100.", "HISS single point with a search for lower states in our DFT code (212 atoms): 56 s on one H200.", "HISS single point with a search for lower states in our DFT code (211 atoms): 640 s on 32 vCPUs (AMD EPYC).", "RPBE single point with a search for lower states in our DFT code, 5 runs (211 to 214 atoms): 79 to 392 s each on 16 vCPUs (AMD EPYC, AMD EPYC 9755, Intel Xeon).", "r²SCAN+rVV10 single point with a search for lower states in our DFT code, 5 runs (211 to 214 atoms): 186 to 563 s each on 16 vCPUs (Intel Xeon, Intel Xeon 6975P-C).", "LC-ωPBE single point with a search for lower states in our DFT code, 5 runs (211 to 214 atoms): 63 to 101 s each on one H100.", "r²SCAN displacements of hydrogen in our DFT code, 3 runs (214 atoms): 427 to 767 s each on 16 vCPUs (AMD EPYC 9755, Intel Xeon)."]}